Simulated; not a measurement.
{"material": "amorphous SiO₂/largely crystalline HfO₂ with an oxide layer of 50% Sc and 50% Sr", "family": "dipole layers between amorphous silica and largely crystalline hafnia", "design": {"dopant": "Sr", "codopant": "Sc", "share": 50}, "added_cations_1e14_per_cm2": {"Sc": 3.63, "Sr": 3.63}, "method": "Learned potentials made this structure. NEP89 quenched the two films, and PET-MAD relaxed them, and then, with every mass set to 25 u, melted the middle of the stack at 5000 K, held it at 3200 K for 4.5 ps, cooled it to 1400 K in 9 ps and then to 100 K, and relaxed it. r²SCAN at 500 eV (PAW, Γ point, dipole correction) then relaxed it for up to 12 steps, towards 0.12 eV/Å. Atoms tagged 0 stayed where the potentials put them, and those tagged 2 moved as one body. The undoped stacks' and crystalline oxides' values were calculated beforehand in the DFT code, with the same PAW files. A threshold shift is the vacuum step of a blank, which is the same stack with a layer of HfO₂, less this stack's.", "check_against_measurements": "This method missed its check: for six elements, differences between mean shifts were 0.32 V off, where 0.25 was allowed and predicting no change gives 0.44. That supports a large change's direction, and not its size. The other quantities are unchecked. Measured with Sc alone, in other stacks: −0.05 V for a whole film of its oxide, with fixed charge taken out (Adachi et al., ECS Transactions 11(4), 157, 2007). Measured with Sr alone, in other stacks: the most negative of five caps of unknown dose (Kirsch et al., Applied Physics Letters, 2008), whose shifts were 0.25 to 0.6 V in size (Sivasubramani et al., VLSI Symposium 2007).", "limits": "There is no silicon channel, gate metal or fixed charge, and the layer was put at the interface by hand. The potentials have no explicit long-range electrostatics. PET-MAD's energies favour large dipoles more than r²SCAN's do, so it probably exaggerates differences between layers. The slab's free faces can set its gap. The melt's height is fixed by an assumed volume for each oxide, which the added thickness mostly repeats.", "note": "This is one small glass. Its step scatters from glass to glass by 0.6 to 1.2 V, depending on the layer, so only the mean of many is a prediction. A state's shares are as the DFT code divides it among the atoms, and another division would give other shares.", "zero_of_the_shifts": "The blank only adds HfO₂ to HfO₂, which should shift nothing, yet its vacuum step lies 0.26 ± 0.05 V from that of the stack with no layer, for an unknown cause. So the zero of these shifts is unsure by about that much, and those from the blank were mostly more negative than the measured ones.", "threshold_shift_of_all_cells_V": {"mean": -0.715, "standard_error": 0.079, "cells": 128, "mean_from_the_stack_with_no_layer": -0.45}, "r2SCAN": {"vacuum_step_hafnia_less_silica_eV": -0.479, "slab_gap_eV": 4.003, "highest_filled_state_shares": {"Si": 0.0, "O": 0.92, "Hf": 0.06, "Sc": 0.02, "Sr": 0.01}, "lowest_empty_state_shares": {"Si": 0.04, "O": 0.49, "Hf": 0.21, "Sc": 0.22, "Sr": 0.03}, "threshold_shift_V": -1.122, "largest_force_left_eV_per_angstrom": 0.119, "dopants": {"Sc": {"effective_coordination_number": 4.79, "oxygen_bond_angstrom": 2.033, "share_of_its_oxygens_on_Si": 0.31, "share_of_its_oxygens_on_Hf": 0.69}, "Sr": {"effective_coordination_number": 5.5, "oxygen_bond_angstrom": 2.543, "share_of_its_oxygens_on_Si": 0.52, "share_of_its_oxygens_on_Hf": 0.62}}, "Si_O_Si_bridges": 42, "oxygens_on_one_Si": 12, "O_O_bonds": 0}, "structure_from_the_learned_potentials": {"cell_angstrom": [10.5, 10.5, 29.0], "elements": "Si Si Si Si O Si O O O O O O O O Si O Si O O O O Si Si O Si O Si Si O Si O Si O O Si O O Si Si O Si O O O Si O Si O O O O O O O O Si O O O Si O O O O O O Si O O O Si O O O O Hf Hf Hf O O Hf O Hf O Hf O O Hf O O Hf Hf O O Hf Hf O O Hf Hf O O O O Hf O O Hf O Hf O O Hf O O O O O O O Hf O O O O Hf Hf O O O O O Hf Hf O O O O O O O O Hf Hf Sc Sr Sr O Sr O O O O Sc Sr O O Sc Sc O O O", "tags": "101101010100101010011001100100000010100100011100110111110010110101011110122222222111122111122121111111221112212121212212111211212211122212122222111111111111111111", "positions_angstrom": [[4.044, 5.417, 13.419], [0.029, 0.477, 6.404], [4.629, 1.176, 11.145], [2.14, 2.184, 10.144], [0.359, 4.674, 5.765], [10.184, 3.563, 10.967], [9.82, 3.483, 7.787], [7.26, 9.122, 12.132], [0.684, 6.24, 7.975], [3.198, 4.06, 13.869], [0.181, 1.954, 5.753], [3.672, 9.9, 8.056], [10.409, 7.258, 10.4], [10.15, 7.222, 5.776], [4.434, 3.84, 9.69], [7.643, 7.976, 5.854], [10.351, 6.042, 9.35], [6.54, 6.491, 7.652], [8.519, 3.264, 5.484], [5.255, 1.09, 12.594], [3.0, 1.237, 11.15], [5.299, 6.483, 8.664], [2.772, 0.63, 7.455], [5.203, 2.629, 10.498], [8.402, 10.106, 11.592], [7.267, 3.893, 7.706], [9.726, 9.904, 8.925], [3.819, 3.066, 15.079], [4.418, 3.445, 8.155], [9.18, 8.419, 6.28], [9.658, 9.838, 5.605], [4.358, 3.107, 6.585], [4.987, 6.878, 5.573], [2.139, 1.494, 8.683], [9.551, 3.926, 14.142], [1.559, 10.446, 6.613], [3.254, 3.512, 16.542], [0.732, 6.16, 6.345], [6.57, 6.749, 6.064], [5.353, 8.027, 9.153], [3.713, 6.039, 6.236], [9.44, 8.628, 7.9], [3.912, 6.239, 7.84], [5.105, 0.014, 10.125], [4.344, 9.256, 9.435], [1.571, 8.456, 12.191], [8.556, 4.02, 8.661], [9.779, 0.637, 7.849], [3.987, 9.044, 13.128], [10.048, 2.625, 14.959], [2.232, 6.563, 5.843], [0.646, 2.276, 10.749], [5.228, 5.275, 9.798], [3.334, 6.526, 12.442], [8.706, 3.32, 10.161], [0.407, 8.623, 11.09], [7.074, 5.351, 5.413], [8.817, 5.601, 8.984], [9.959, 3.842, 12.521], [9.993, 3.36, 6.176], [0.41, 4.783, 10.213], [2.886, 3.653, 10.163], [3.708, 4.437, 5.888], [0.587, 9.627, 9.79], [3.584, 1.677, 6.496], [10.025, 5.292, 14.902], [7.146, 3.866, 6.082], [5.507, 5.975, 17.717], [3.374, 8.553, 10.535], [8.503, 10.174, 9.945], [3.164, 8.121, 12.104], [5.812, 2.971, 5.851], [6.61, 10.43, 14.852], [0.669, 6.797, 23.534], [7.673, 6.797, 23.527], [4.172, 0.178, 22.056], [5.921, 2.842, 23.157], [7.672, 0.18, 22.058], [5.922, 4.313, 21.764], [9.424, 6.842, 21.571], [9.421, 2.842, 23.163], [4.221, 0.392, 19.881], [4.142, 9.621, 18.122], [0.731, 0.35, 19.942], [8.837, 6.697, 15.965], [5.923, 6.841, 21.571], [9.422, 4.313, 21.773], [4.677, 10.477, 14.36], [2.531, 0.493, 17.88], [4.428, 6.073, 14.881], [7.639, 9.578, 18.367], [7.672, 5.428, 22.054], [7.668, 3.99, 23.584], [4.261, 5.63, 19.952], [0.672, 5.43, 22.059], [4.168, 4.486, 18.168], [6.048, 3.342, 18.244], [7.649, 8.285, 19.846], [0.897, 9.71, 17.714], [2.333, 1.666, 19.494], [3.448, 1.508, 14.767], [8.676, 2.846, 18.169], [2.418, 1.593, 21.574], [2.421, 9.566, 21.773], [9.587, 1.604, 19.396], [0.632, 5.816, 20.008], [0.722, 9.819, 15.876], [0.67, 0.18, 22.06], [5.924, 1.59, 21.574], [5.836, 7.074, 19.492], [2.418, 6.844, 21.576], [0.779, 2.734, 18.953], [4.172, 5.429, 22.055], [5.479, 4.94, 12.836], [4.173, 6.795, 23.529], [5.942, 8.45, 17.872], [9.421, 9.564, 21.768], [4.172, 3.988, 23.582], [4.139, 8.19, 19.649], [5.922, 9.562, 21.767], [5.767, 1.746, 19.429], [2.545, 8.398, 17.788], [5.449, 3.22, 15.137], [0.671, 1.548, 23.534], [7.615, 5.008, 16.271], [9.445, 6.949, 19.387], [2.422, 2.842, 23.16], [9.19, 8.187, 14.699], [7.67, 9.239, 23.584], [0.668, 9.24, 23.585], [2.503, 5.609, 17.992], [3.918, 2.906, 19.444], [2.274, 7.01, 19.373], [2.42, 8.092, 23.161], [4.172, 9.237, 23.583], [0.672, 3.99, 23.587], [9.527, 5.704, 17.79], [7.672, 1.547, 23.533], [0.492, 8.184, 19.125], [4.171, 1.546, 23.528], [2.422, 4.315, 21.77], [9.421, 1.593, 21.577], [5.922, 8.091, 23.157], [9.421, 8.091, 23.157], [7.506, 8.794, 14.058], [7.028, 2.858, 12.121], [7.488, 2.05, 16.026], [9.412, 0.149, 17.997], [0.258, 0.401, 13.929], [6.847, 7.158, 15.132], [9.821, 9.344, 12.032], [8.528, 1.001, 12.362], [7.599, 5.683, 19.853], [7.707, 4.555, 18.162], [0.744, 4.125, 16.935], [6.005, 0.483, 17.89], [7.926, 3.87, 14.009], [5.137, 7.416, 16.178], [6.379, 4.993, 14.702], [8.726, 8.066, 17.515], [7.639, 0.665, 19.899], [4.348, 9.29, 16.002]]}, "structure_after_r2SCAN": {"cell_angstrom": [10.5, 10.5, 29.0], "elements": "Si Si Si Si O Si O O O O O O O O Si O Si O O O O Si Si O Si O Si Si O Si O Si O O Si O O Si Si O Si O O O Si O Si O O O O O O O O Si O O O Si O O O O O O Si O O O Si O O O O Hf Hf Hf O O Hf O Hf O Hf O O Hf O O Hf Hf O O Hf Hf O O Hf Hf O O O O Hf O O Hf O Hf O O Hf O O O O O O O Hf O O O O Hf Hf O O O O O Hf Hf O O O O O O O O Hf Hf Sc Sr Sr O Sr O O O O Sc Sr O O Sc Sc O O O", "tags": "101101010100101010011001100100000010100100011100110111110010110101011110122222222111122111122121111111221112212121212212111211212211122212122222111111111111111111", "positions_angstrom": [[3.909, 5.485, 13.327], [0.029, 0.477, 6.404], [4.609, 1.194, 11.122], [2.124, 2.201, 10.139], [0.359, 4.674, 5.765], [10.157, 3.579, 10.966], [9.82, 3.483, 7.787], [7.139, 9.188, 12.025], [0.684, 6.24, 7.975], [3.052, 4.147, 13.778], [0.181, 1.954, 5.753], [3.672, 9.9, 8.056], [10.416, 7.272, 10.394], [10.15, 7.222, 5.776], [4.416, 3.854, 9.684], [7.643, 7.976, 5.854], [10.348, 6.052, 9.353], [6.54, 6.491, 7.652], [8.519, 3.264, 5.484], [5.218, 1.156, 12.576], [2.981, 1.248, 11.137], [5.299, 6.483, 8.664], [2.772, 0.63, 7.455], [5.18, 2.63, 10.461], [8.326, 10.131, 11.53], [7.267, 3.893, 7.706], [9.726, 9.904, 8.925], [3.663, 3.197, 15.023], [4.418, 3.445, 8.155], [9.18, 8.419, 6.28], [9.658, 9.838, 5.605], [4.358, 3.107, 6.585], [4.987, 6.878, 5.573], [2.139, 1.494, 8.683], [9.409, 4.061, 14.105], [1.559, 10.446, 6.613], [3.052, 3.688, 16.45], [0.732, 6.16, 6.345], [6.57, 6.749, 6.064], [5.337, 8.027, 9.155], [3.713, 6.039, 6.236], [9.44, 8.628, 7.9], [3.912, 6.239, 7.84], [5.096, 0.022, 10.124], [4.336, 9.265, 9.433], [1.528, 8.572, 12.198], [8.556, 4.02, 8.661], [9.779, 0.637, 7.849], [3.974, 9.103, 13.074], [9.888, 2.773, 14.946], [2.232, 6.563, 5.843], [0.633, 2.297, 10.762], [5.228, 5.276, 9.788], [3.219, 6.594, 12.346], [8.697, 3.315, 10.147], [0.36, 8.656, 11.102], [7.074, 5.351, 5.413], [8.817, 5.601, 8.984], [9.88, 3.892, 12.501], [9.993, 3.36, 6.176], [0.398, 4.789, 10.208], [2.864, 3.671, 10.143], [3.708, 4.437, 5.888], [0.57, 9.651, 9.799], [3.584, 1.677, 6.496], [9.847, 5.45, 14.827], [7.146, 3.866, 6.082], [5.296, 6.172, 17.607], [3.316, 8.597, 10.497], [8.473, 10.195, 9.892], [3.108, 8.197, 12.071], [5.812, 2.971, 5.851], [6.456, 10.545, 14.832], [0.397, 7.046, 23.434], [7.401, 7.046, 23.427], [3.9, 0.427, 21.956], [5.65, 3.091, 23.057], [7.4, 0.429, 21.958], [5.65, 4.562, 21.664], [9.152, 7.09, 21.471], [9.149, 3.091, 23.064], [3.948, 0.608, 19.781], [3.874, 9.816, 18.026], [0.462, 0.57, 19.832], [8.645, 6.87, 15.897], [5.651, 7.09, 21.471], [9.151, 4.562, 21.673], [4.537, 10.603, 14.322], [2.275, 0.7, 17.779], [4.284, 6.176, 14.774], [7.37, 9.791, 18.268], [7.4, 5.677, 21.954], [7.396, 4.239, 23.484], [4.009, 5.853, 19.841], [0.4, 5.679, 21.96], [3.936, 4.694, 18.076], [5.826, 3.571, 18.219], [7.387, 8.531, 19.761], [0.638, 9.928, 17.64], [2.076, 1.873, 19.398], [3.312, 1.636, 14.702], [8.47, 3.069, 18.066], [2.147, 1.842, 21.474], [2.149, 9.815, 21.673], [9.329, 1.815, 19.304], [0.37, 6.045, 19.902], [0.452, 10.025, 15.806], [0.398, 0.429, 21.96], [5.652, 1.839, 21.474], [5.589, 7.291, 19.394], [2.146, 7.093, 21.476], [0.527, 2.949, 18.889], [3.9, 5.678, 21.955], [5.338, 4.995, 12.743], [3.902, 7.044, 23.43], [5.691, 8.651, 17.773], [9.149, 9.813, 21.668], [3.901, 4.236, 23.482], [3.892, 8.408, 19.544], [5.651, 9.811, 21.667], [5.496, 1.95, 19.336], [2.272, 8.605, 17.698], [5.29, 3.365, 15.106], [0.399, 1.796, 23.435], [7.444, 5.153, 16.172], [9.189, 7.184, 19.303], [2.15, 3.091, 23.06], [9.009, 8.328, 14.604], [7.398, 9.488, 23.484], [0.397, 9.489, 23.485], [2.274, 5.819, 17.887], [3.652, 3.117, 19.325], [2.017, 7.219, 19.269], [2.149, 8.341, 23.061], [3.9, 9.486, 23.484], [0.4, 4.239, 23.487], [9.303, 5.923, 17.711], [7.4, 1.796, 23.434], [0.23, 8.409, 19.049], [3.899, 1.794, 23.429], [2.15, 4.564, 21.671], [9.149, 1.842, 21.477], [5.65, 8.34, 23.057], [9.149, 8.34, 23.057], [7.326, 8.915, 13.973], [6.978, 2.915, 12.079], [7.36, 2.187, 15.975], [9.136, 0.372, 17.892], [0.116, 0.587, 13.847], [6.662, 7.301, 15.064], [9.722, 9.348, 11.993], [8.458, 1.027, 12.304], [7.342, 5.921, 19.75], [7.484, 4.763, 18.078], [0.528, 4.326, 16.891], [5.736, 0.702, 17.786], [7.79, 3.997, 13.937], [4.932, 7.568, 16.09], [6.226, 5.137, 14.617], [8.456, 8.266, 17.42], [7.371, 0.899, 19.791], [4.106, 9.428, 15.913]]}, "run_times": ["melt and quench of 2 cells with the learned potential PET-MAD, 64 runs (162 atoms): 1,805 to 4,701 s each on 4 vCPUs (AMD EPYC, Intel Xeon).", "r²SCAN relaxation, 128 runs (162 atoms): 118 to 1,779 s each on 16 vCPUs (AMD EPYC, Intel Xeon).", "HSE06 single point, 4 runs (162 atoms): 430 to 992 s each on 16 vCPUs (AMD EPYC, Intel Xeon)."]}